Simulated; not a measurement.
{"formula": "Tl3LaO6", "space_group": "P2_1/m", "property": "effective masses", "method": {"name": "r²SCAN without spin–orbit coupling or phonons, as the bare bands' conductivity masses, averaged over each edge's carriers at 300 K", "program": "The DFT code and BoltzTraP2 26.3.1"}, "notes": ["A carrier's mass is the harmonic mean over directions.", "The distance to the next band is the least at one k-point, among the states within 0.1 eV of the edge.", "Coordinates of k are in the reciprocal axes of the conventional cell."], "caution": "Some of these results are doubtful; see the notes after them.", "values": {"electron_mass_mₑ": 0.2, "electron_masses_by_direction_mₑ": {"at 14° from [10−1]": 0.17, "along b": 0.2, "at 14° from [101]": 0.23}, "electron_density_of_states_mass_mₑ": 0.19, "effective_density_of_conduction_states_at_300_K_per_cm3": 2.1e+18, "conduction_bottom_at": "Γ", "distance_to_the_next_conduction_band_eV": 2.36, "hole_mass_mₑ": 1.8, "hole_masses_by_direction_mₑ": {"along a": 0.92, "along b": 1.8, "normal to the ab plane": 26}, "hole_density_of_states_mass_mₑ": 5.3, "effective_density_of_valence_states_at_300_K_per_cm3": 3.1e+20, "valence_top_at": "near k = (0, 0.17, 0.5)", "distance_to_the_next_valence_band_eV": 0.0}, "structure": {"cell": {"a": 9.359, "b": 3.481, "c": 9.327, "beta": 108.88}, "sites": [["Tl", "2e", 0.01, 0.25, 0.1806], ["Tl", "2e", 0.33, 0.25, 0.9514], ["Tl", "2e", 0.5907, 0.25, 0.6682], ["La", "2e", 0.1951, 0.25, 0.5604], ["O", "2e", 0.1005, 0.25, 0.9638], ["O", "2e", 0.2528, 0.25, 0.302], ["O", "2e", 0.5542, 0.25, 0.8956], ["O", "2e", 0.5905, 0.25, 0.422], ["O", "2e", 0.7756, 0.25, 0.224], ["O", "2e", 0.9505, 0.25, 0.6033]], "relaxed_in": "r²SCAN", "starting_structure": "a calculated one from the Alexandria database"}, "ground_state": {"method": "r²SCAN", "program": "dft", "energy_above_hull_meV_per_atom": 41, "magnetic_order": "none"}, "notes_on_the_results": {"notes": ["The valence band comes within 0.02 eV of its top at a point near k = (0, 0.16, 0) too.", "The gap of these bands, 0.57 eV, is well under HSE06's with spin–orbit coupling, 1.27, so a light band's mass is probably too light.", "The remaining notes are on the crystal's structure and ground state.", "At its size, the gap in r²SCAN is typically 20 to 40% too narrow, by our tests, and can be under half the real one."], "on_the_method": {"known_error": "These bands' gap is far from HSE06's, which our tests don't cover, and a light band's mass can then be off by a factor of two or more."}}, "run_times": {"this_property": ["r²SCAN single point with band energies, 6 runs (20 atoms, 84 k-points): from 7 s (bands at 56 k-points) to 46 s (bands at 320 k-points) on 16 vCPUs, summing to 2.1 min.", "r²SCAN single point with band energies (20 atoms, 84 k-points, bands at 1 k-point): 30 s on 4 vCPUs (Intel Xeon).", "BoltzTraP2, band interpolation and Boltzmann transport (20 atoms, 8 bands, 716 irreducible k-points): 26 s on 4 vCPUs (Intel Xeon).", "Together these used 38 vCPU-minutes."]}}